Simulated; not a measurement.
{"formula": "LiTlIBr", "space_group": "P6_3mc", "property": "relaxed structure and formation energy", "method": {"name": "r²SCAN+rVV10", "program": "our DFT code", "known_error": "On layered crystals in our tests, it missed measured formation enthalpies by 0.08 eV per atom and volumes by 1.9% on average. Its competing phases and elements may have used any of our builds. Put on one zero, their energies agreed within 0.13 meV per atom in nine of ten, but about one magnetic run in fifty ended in another state."}, "notes": ["A learned potential took the relaxation's first steps, and DFT finished it. No distortion of lower symmetry was looked for, except any that an order of spins or orbitals brings, so the crystal may be unstable against one.", "The values with spin–orbit coupling rest on a further run, with no atom moved. All the others leave it out. In our tests on six compounds, our DFT code and VASP differed by 0.01 eV per atom on average in the coupling's effect on the formation energy.", "The hull is built from a list of measured and predicted phases of these elements, in the same method. Most of those were relaxed by a learned potential and then loosely by DFT, which in a few left the potential's cell as it was.", "Without spin–orbit coupling, which lowers free atoms of Tl, Pb, Bi and Po, the cohesive energy is too high.", "The formation energy is relative to bcc Li, hcp Tl, solid I₂ and solid Br₂.", "Our list of phases has no other structure of this formula, so none was compared.", "Without spin–orbit coupling, the gap in r²SCAN+rVV10 of a halide of Tl or Pb is typically about 10% too narrow.", "With spin–orbit coupling a gap in r²SCAN+rVV10 is usually too narrow, so it needn't be nearer the real one than the gap without."], "values": {"formation_energy_eV_per_atom": -1.132, "energy_above_hull_meV_per_atom": 98, "cohesive_energy_eV_per_atom": 2.86, "band_gap_eV": 3.5, "gap_is_direct": false, "least_direct_gap_eV": 3.66, "density_g_per_cm3": 5.01, "volume_Å3_per_atom": 34.62, "magnetic_order": "none", "formation_energy_with_spin_orbit_eV_per_atom": -1.085, "band_gap_with_spin_orbit_eV": 3.23, "least_direct_gap_with_spin_orbit_eV": 3.35, "dimensions_of_bonding": 2, "is_polar": true, "nearest_neighbours_Å": {"Li–Br": 2.45, "Li–I": 2.81, "Tl–Br": 3.14}, "neighbours": {"Li": "1 Br at 2.45 Å and 3 I at 2.81 Å [LiBrI₃ tetrahedron]", "Tl": "3 Br at 3.14 Å and 3 I at 3.68 Å [TlBr₃I₃ octahedron, angles 76 to 96°]", "I": "3 Li at 2.81 Å and 3 Tl at 3.68 Å", "Br": "1 Li at 2.45 Å and 3 Tl at 3.14 Å"}, "lowest_mixture_of_other_formulas": [{"formula": "LiBr", "space_group": "Fm-3m", "share_of_atoms": 0.5, "formation_energy_eV_per_atom": -1.736, "structure_is_from": "the Materials Project"}, {"formula": "TlI", "space_group": "Cmcm", "share_of_atoms": 0.5, "formation_energy_eV_per_atom": -0.724, "structure_is_from": "the Materials Project"}], "energy_above_that_mixture_meV_per_atom": 98}, "structure": {"cell": {"a": 4.521, "c": 15.651}, "sites": [["Li", "2a", 0, 0, 0], ["Tl", "2b", "1/3", "2/3", 0.2322], ["I", "2b", "1/3", "2/3", 0.5666], ["Br", "2a", 0, 0, 0.3438]], "relaxed_in": "r²SCAN+rVV10", "before_relaxation": {"source": "a calculated one from the Alexandria database", "space_group": "P6_3mc", "cell": {"a": 4.641, "c": 15.748}, "sites": [["Li", "2a", 0, 0, 0], ["Tl", "2b", "1/3", "2/3", 0.233], ["I", "2b", "1/3", "2/3", 0.5642], ["Br", "2a", 0, 0, 0.3422]]}}, "notes_on_the_results": {"notes": ["Through its 3 I and 1 Br, Li shares edges with 3 Tl, and corners with 6 Li (Li–I–Li 107°) and 6 Tl. Through its 3 I and 3 Br, Tl shares edges with 3 Li and 6 Tl, and corners with 6 Li.", "The strongest bonds, judged by their lengths, form layers, and the shortest contact between those is Tl–I at 3.68 Å.", "No moments survive from a start with parallel spins.", "The band gap is indirect, from Γ to M. The least direct gap lies at Γ."]}, "run_times": {"relaxation_and_ground_state": ["The learned potential PET-MAD, first guess at the structure, which DFT may not use (8 atoms): 12 s on 4 vCPUs (Intel Xeon).", "Our DFT code, r²SCAN+rVV10 single point, 2 runs (8 atoms, 50 k-points): 7 s and 23 s (spin-polarised) on 4 vCPUs (Intel Xeon).", "Our DFT code, r²SCAN+rVV10 relaxation (8 atoms, 50 k-points, 8 steps): 19 s on 4 vCPUs (Intel Xeon).", "Our DFT code, r²SCAN+rVV10 relaxation (8 atoms, 192 k-points, 2 steps): 8 s on 16 vCPUs (Intel Xeon).", "Our DFT code, r²SCAN+rVV10 single point with band energies, 3 runs (8 atoms, 50 k-points): from 10 s (bands at 10 k-points) to 17 s (bands at 44 k-points) on 4 vCPUs (Intel Xeon), summing to 39 s.", "Our DFT code, r²SCAN+rVV10+SOC single point with band energies, 2 runs (8 atoms, 50 k-points): 13 s (bands at 8 k-points) and 15 s (with a search for the band edges over many further k-points) on 16 vCPUs (Intel Xeon).", "Together these used 16 vCPU-minutes."]}}